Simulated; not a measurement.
{"formula": "CsV2S3", "space_group": "Cmcm", "property": "magnetic ground state among collinear orders", "method": {"name": "r²SCAN+rVV10", "program": "dft", "known_error": "On metals of V to Ni other than oxides and halides in our tests, it told rightly whether a magnet has a net moment or is an antiferromagnet in 82 of 96, made strong magnets' net moments 14% too large on average, and gave moments to 13 of 22 that have no magnetic order. Its competing phases and elements may have used any of our builds. Put on one zero, their energies agreed within 0.13 meV per atom in nine of ten, but about one magnetic run in fifty ended in another state."}, "notes": ["The moments are spins alone, and a site's is that within a sphere whose radius is about 0.4 of its atom's shortest bond.", "Plain r²SCAN's moments in the antiferromagnetic metals that we tested were about right where the measured ones are large, but 1 to 2 μB too high where those are about 2 μB or less. Plain r²SCAN also gives moments, small or large, to many metals that have no magnetic order."], "caution": "Some of these results are doubtful; see the notes after them.", "structure": {"cell": {"a": 9.375, "b": 11.829, "c": 5.58}, "sites": [["Cs", "4c", 0, 0.1736, 0.25], ["V", "8e", 0.3653, 0, 0], ["S", "4c", 0, 0.6201, 0.25], ["S", "8g", 0.228, 0.8978, 0.25]], "relaxed_in": "r²SCAN+rVV10", "starting_structure": "a calculated one from the Open Quantum Materials Database"}, "values": {"magnetic_order": "antiferromagnetic", "kind_of_order_is_decided_in_this_method": true, "net_moment_μB_per_formula_unit": 0.0, "site_moments_μB": {"V": [1.0, -1.0]}, "list_of_orders": [{"order": "spins opposed in all of the V–V pairs at 2.53 Å, all at 2.79 Å and half at 6.30 Å", "energy_meV_per_magnetic_atom": -83}, {"order": "the ground state's order (spins opposed in all of the V–V pairs at 2.53 Å, all at 2.79 Å and none at 6.30 Å)", "energy_meV_per_magnetic_atom": -83}, {"order": "spins opposed in all of the V–V pairs at 2.53 Å, all at 2.79 Å and all at 6.30 Å", "energy_meV_per_magnetic_atom": -82}, {"order": "spins opposed in none of the V–V pairs at 2.53 Å, all at 2.79 Å and none at 6.30 Å (0.5 μB on V)", "energy_meV_per_magnetic_atom": -24}, {"order": "parallel spins (0.4 μB on V)", "energy_meV_per_magnetic_atom": 0}]}, "ground_state": {"method": "r²SCAN+rVV10", "program": "dft", "energy_above_hull_meV_per_atom": 147}, "notes_on_the_results": {"notes": ["By their coarse meshes of k-points, the list's energies can be several meV off.", "Spins are opposed in all of the V–V pairs at 2.53 Å and in all at 2.79 Å. The spins form (101) layers 1.1 to 1.3 Å apart, two up and two down.", "This is the lowest state found from 28 collinear starts. The list's distances and energies, per V, are from rougher runs with fewer k-points, on one structure close to the final one. With the two compared states relaxed and with the full k-points, this state lies 57 meV per V below the state without moments. The order that is lowest in the list ends 0.5 meV per V above this one. The list leaves out further states, from +0.7 up.", "The ground state's bands, in r²SCAN+rVV10, touch or overlap only slightly, and that functional can close a real gap."]}}